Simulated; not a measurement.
{"material": "amorphous As₄₅Se₃₈S₁₇", "nominal_atomic_percent": {"As": 45.0, "S": 17.0, "Se": 38.0}, "how_its_cells_were_made": "A learned potential (a NEP) cooled 6 melts of about 100 atoms (starting temperature 1200 K) at 0.7 K/ps, under 0.3 GPa, and another, PET-MAD, annealed them. VASP, in r²SCAN+rVV10 without spin, then relaxed each glass's atoms and volume at 0 K. The melts were cooled under a load, which was chosen to bring six trial glasses near their measured densities. So fast a quench leaves more disorder than a real glass has, and the composition may really crystallise or unmix.", "cell": "Number 1 of 6. One cell's values scatter about the glass's.", "atoms_in_the_cell": {"As": 44, "S": 17, "Se": 37}, "structure": {"method": "A learned potential's quench, last relaxed in r²SCAN+rVV10 by our DFT code.", "cubic_cell_side_angstrom": 14.014, "positions_angstrom": {"As": [[10.46, 2.38, 10.24], [9.25, 2.93, 6.0], [8.8, 9.95, 0.25], [2.95, 11.95, 4.23], [0.62, 1.81, 9.37], [12.15, 3.44, 12.81], [12.12, 3.31, 3.91], [1.36, 0.31, 12.86], [9.08, 8.54, 6.41], [13.74, 0.88, 1.89], [12.36, 9.52, 3.13], [13.94, 5.55, 9.17], [6.62, 0.87, 7.6], [13.64, 6.16, 5.16], [12.96, 6.55, 1.82], [12.8, 12.56, 9.32], [3.28, 1.73, 12.12], [6.58, 3.04, 8.84], [3.41, 3.95, 9.11], [12.69, 9.71, 13.76], [13.89, 9.03, 10.27], [0.01, 2.53, 5.36], [4.99, 1.14, 2.97], [3.68, 8.63, 2.93], [4.68, 11.17, 7.38], [5.76, 5.98, 3.0], [9.6, 9.1, 8.77], [8.65, 2.46, 2.39], [6.84, 6.88, 9.0], [0.99, 8.25, 5.47], [0.13, 12.45, 1.6], [6.04, 8.98, 10.13], [8.5, 3.56, 13.09], [2.93, 1.99, 1.83], [8.71, 5.66, 4.2], [6.6, 12.24, 1.1], [11.64, 0.94, 3.13], [7.29, 6.66, 13.69], [13.97, 6.32, 12.47], [6.56, 9.77, 1.43], [3.86, 12.23, 11.23], [9.75, 13.5, 6.68], [8.82, 10.6, 3.57], [1.22, 9.29, 13.9]], "S": [[10.98, 11.29, 3.27], [12.11, 9.5, 11.59], [12.05, 6.49, 13.74], [5.09, 7.33, 13.47], [1.5, 8.94, 3.34], [12.09, 1.49, 11.66], [9.0, 7.1, 9.55], [7.55, 7.42, 3.32], [1.76, 13.15, 10.99], [2.45, 2.17, 8.08], [7.04, 5.04, 12.13], [14.01, 10.72, 8.76], [0.31, 4.08, 12.32], [6.76, 4.46, 4.32], [8.05, 11.94, 13.4], [4.68, 10.52, 3.82], [7.54, 1.51, 5.66]], "Se": [[4.1, 9.21, 8.6], [8.51, 8.36, 12.46], [8.51, 13.84, 8.71], [2.2, 5.96, 8.43], [10.36, 1.32, 1.14], [8.65, 3.97, 8.1], [13.95, 0.07, 7.84], [4.75, 12.9, 9.11], [4.18, 6.97, 4.58], [12.97, 9.57, 5.46], [2.3, 12.89, 0.55], [6.94, 7.48, 6.7], [10.81, 4.62, 11.13], [1.36, 4.56, 5.21], [1.0, 0.8, 3.94], [12.83, 12.13, 13.64], [1.55, 6.89, 0.15], [13.33, 4.14, 2.02], [8.39, 1.82, 11.46], [7.9, 12.75, 3.09], [13.16, 3.46, 8.31], [8.31, 10.76, 5.91], [11.1, 1.51, 6.68], [7.7, 10.51, 9.33], [1.81, 9.54, 11.63], [2.42, 11.4, 6.51], [4.26, 13.86, 4.92], [3.98, 3.25, 3.55], [12.85, 6.8, 7.44], [9.55, 4.69, 2.11], [10.89, 7.6, 2.76], [4.99, 0.02, 12.38], [11.29, 11.87, 7.54], [3.84, 3.18, 13.91], [5.01, 4.08, 7.32], [5.16, 9.53, 13.49], [7.0, 2.47, 0.67]]}}, "density": {"method": "The volume that VASP's r²SCAN+rVV10 gave after the learned potential's quench.", "known_error": "It was about 4% under the measured density in 32 chalcogenide glasses and films.", "g_per_cm3": 4.08}, "thermal_conductivity": {"method": "Calculated by the harmonic theory of Allen and Feldman, in r²SCAN+rVV10 without spin, by our plane-wave PAW DFT code. That relaxed the cell's atoms again at its volume, to 0.003 eV/Å, and found its force constants by perturbation theory, at 300 eV and Γ. They were interpolated to 4×4×4 wavevectors, with the long-ranged forces of the Born charges. A mode's diffusivity sums its couplings to the others by the heat flux, and we gave that sum's delta function a Gaussian's standard deviation of 0.46 meV, which is four spacings of the lower half of the modes. The modes have Bose–Einstein statistics, and the structure is frozen at every temperature. Anharmonicity, the long free paths of sound waves, any electrons' heat and a film's interfaces are left out.", "known_error": "It usually reads low, and it failed its check on changes. For about 35 chalcogenide glasses and films at room temperature, it gave a median of about 0.75 of the measured value, and 0.6 to 1.15 for eight in ten. Most bulk selenides read about 0.7, as did Ge₂Sb₂Te₅, the best-measured film, while one laboratory's films and two Te-rich glasses mostly read high. It followed the changes among bulk Ge–Ga–Se glasses, but among like tellurides it did worse than assuming none. Other temperatures are unchecked, and many such glasses soften or crystallise below 600 K.", "cautions": ["Some of these results are doubtful; see the notes after them."], "at_300_k_w_per_m_k": 0.136, "along_x_y_and_z_at_300_k_w_per_m_k": [0.131, 0.144, 0.134], "by_temperature_w_per_m_k": {"100 K": 0.122, "150 K": 0.13, "200 K": 0.133, "250 K": 0.135, "300 K": 0.136, "400 K": 0.137, "500 K": 0.138, "600 K": 0.138}, "notes_on_the_results": {"cautions": ["In this cell, some interpolated modes away from Γ are imaginary, and are left out."]}}, "dielectric_response": {"method": "Perturbation theory in r²SCAN+rVV10 by our DFT code, on one shifted k-point, with the ions' part from the harmonic modes at Γ. One soft mode can dominate that part in a cell.", "known_error": "These weren't checked against measurements, and defect levels in a quenched cell's gap can inflate them. In 99 chalcogenide cells the electronic constant was a median 6% above that of a method in VASP, and the static one 9%.", "electronic_dielectric_constant": 7.68, "static_dielectric_constant": 10.7, "mean_born_charges_e": {"As": 1.44, "S": -1.34, "Se": -1.1}}, "run_times": ["r²SCAN+rVV10 relaxation, perturbation theory with a field and Allen–Feldman sums in our DFT code (98 atoms): 990 s on 16 vCPUs (AMD EPYC)."]}